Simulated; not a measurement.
{"reaction": "B(iBu)3 → BH(iBu)2 + Me2C=CH2", "what": "β-Hydride elimination from iBu in triisobutylborane, in the gas", "ligands": {"iBu": "isobutyl"}, "about": "Each species is calculated as one uncharged molecule in vacuum, in its lowest form found, whatever its form in a real solid, liquid or vapour. Molecules are chosen to fill series, and some have never been made.", "series": ["β-Hydride elimination from iBu in M(iBu)3, in the gas", "β-Hydride elimination from X in BX3, in the gas", "β-Hydride elimination from iBu in B(iBu)Z2, in the gas"], "method": {"program": "The DFT code, in Gaussian basis sets, with all electrons and scalar relativity (X2C).", "structures": "Shapes, conformers and spins were searched with the learned potential OrbMol-v2. The lowest few of each spin were then relaxed in PBE0-D3(BJ), which also gave the harmonic vibrations. That used x2c-TZVPPall on C and H, and the energies' basis on other atoms.", "energies": "Single points on those structures, each with a search for lower electronic states, in x2c-TZVPPall (quadruple zeta from K on) with added diffuse functions, and with no counterpoise correction. Open shells are unrestricted, and so is a singlet where that lowers it. Each species has the spin that is lowest in ωB97M-V, which is the main method. ωB97M(2) is a double hybrid.", "CCSD(T)": "On restricted Hartree–Fock orbitals, in x2c-TZVPPall, plus MP2's change on going to x2c-QZVPPall with added diffuse functions. Hf to Hg instead have cc-pwCVTZ-PP and cc-pwCVQZ-PP, with core potentials. The valence is correlated, with any shells just under it, and the rest is frozen. It isn't extrapolated to a complete basis.", "thermal_terms": "An ideal gas at 1 bar, of rigid rotors with PBE0-D3(BJ)'s unscaled harmonic vibrations. The entropy of modes under about 100 cm⁻¹ is damped by Grimme's formula. Only one conformer counts, so entropies and free energies of floppy molecules are rough. All the methods share these terms, and the spin–orbit shift.", "charges_and_bond_orders": "Intrinsic charges and spin populations come from the DFT code's own form of intrinsic atomic orbitals, and bond orders are Wiberg–Mayer indices in similar orbitals.", "spin_orbit_coupling": "Only degenerate radicals' first-order lowering is counted, from their PBE0 orbitals, or for a free atom from the DFT code's built-in PBE atom."}, "check_against_measurements": "This kind of step is unchecked, as the check had no such case. On 16 measured enthalpies of reductive elimination (of H2, CH4, SiH4 or a halogen, mostly from groups 13 and 14), ωB97M-V is off by a mean of 11 kJ/mol (3.7%), and passes the marks that were set beforehand.", "check_of_the_search": "Of 139 random reactions that were searched again, with 2.5 times the effort and other random starts, 0 of 263 species and 2 of 32 saddles came out over 4 kJ/mol lower. The largest fall in a barrier was 41 kJ/mol (13%). The reaction enthalpies moved by a mean of 0.1 kJ/mol (0.04%). That leaves out 1 whose repeat hadn't ended.", "products_less_reactants": {"enthalpy_at_298_K_kJ_per_mol": {"ωB97M-V": 116.2, "PBE0-D3(BJ)": 123.0, "r²SCAN-D4": 113.9, "ωB97M(2)": 115.7, "CCSD(T)": 113.3}, "agreement": "The 5 values agree on its sign. They span 10 kJ/mol, or 8% of ωB97M-V's.", "its_parts_kJ_per_mol": {"ωB97M-V electronic energy": 131.0, "spin–orbit shift": 0.0, "PBE0-D3(BJ) zero-point energy": -17.0, "heating to 298 K": 2.2}, "PBE0-D3(BJ)_entropy_at_298_K_J_per_mol_K": 194, "ωB97M-V_Gibbs_energy_at_1_bar_kJ_per_mol": {"298 K": 58, "500 K": 17, "700 K": -23}, "D3(BJ)_dispersion's_part_of_PBE0's_value_kJ_per_mol": 22.7}, "barrier": {"path": "One step, in the reactant's spin, in which a hydrogen moves from the ligand's β carbon to the centre, through a four-membered ring. No other mechanism was searched, and one may be faster.", "search": "It's the lowest found in 48 tries with the learned potential OrbMol-v2, refined in ωB97M-V. It was followed downhill to both sides in ωB97M-V too.", "check_against_measurements": "A check on 9 measured activation energies (of β-hydride elimination from alkyls of B, Al and Ga, and of the decay of SiH4, Si2H6 and GeH4) missed its marks, as only 5 gave a saddle in PBE0. With ωB97M-V added for such saddles, 9 of the same cases give one, and ωB97M-V is off by a mean of 10 kJ/mol (6.3%), and most on Si2H6, whose saddle lies under its products. Its changes between like molecules are 83% off, and too few are clear for a verdict.", "notes": ["PBE0-D3(BJ) gave no saddle here that could be followed down to both sides, so for this barrier the structures and vibrations of the saddle and the reactants are ωB97M-V's.", "In enthalpy the saddle lies below the separate products, so parting those takes more than this barrier."], "from_the_separate_reactants_to_the_saddle_without_tunnelling": {"enthalpy_at_298_K_kJ_per_mol": {"ωB97M-V": 115.4, "PBE0-D3(BJ)": 112.0, "r²SCAN-D4": 106.7, "ωB97M(2)": 115.8, "CCSD(T)": 115.9}, "agreement": "The 5 values agree on its sign. They span 9 kJ/mol, or 8% of ωB97M-V's.", "its_parts_kJ_per_mol": {"ωB97M-V electronic energy": 121.1, "spin–orbit shift": 0.0, "ωB97M-V zero-point energy": -3.7, "heating to 298 K": -2.0}, "ωB97M-V_entropy_at_298_K_J_per_mol_K": -9, "ωB97M-V_Gibbs_energy_at_1_bar_kJ_per_mol": {"298 K": 118, "500 K": 119, "700 K": 120}, "D3(BJ)_dispersion's_part_of_PBE0's_value_kJ_per_mol": -5.2}, "saddle_in_ωB97M-V_with_PBE0's_charges_and_orders": {"imaginary_wavenumber_cm⁻¹": 134, "breaking": [{"bond": "C–H", "length_Å": 1.914, "order": 0.08}, {"bond": "B–C", "length_Å": 1.855, "order": 0.53}], "forming": [{"bond": "B–H", "length_Å": 1.224, "order": 0.8}], "moving_hydrogen's_intrinsic_charge_e": 0.04, "centre's_intrinsic_charge_e": -0.02, "atoms_Å": "B 0.000 0.000 0.000; C -1.038 2.698 -0.170; C -1.498 1.285 -0.377; C -2.118 0.988 -1.711; C -1.669 0.430 0.685; H -0.426 3.042 -1.002; H -0.478 2.807 0.755; H -1.923 3.336 -0.111; H 0.240 0.729 -0.954; H -1.500 1.360 -2.527; H -2.286 -0.077 -1.847; H -3.084 1.496 -1.757; H -1.502 0.781 1.694; H -2.285 -0.449 0.569; C -1.009 -2.697 1.522; C 0.110 -2.644 0.486; C 0.238 -3.998 -0.208; C -0.078 -1.523 -0.546; H -1.061 -1.785 2.116; H -0.862 -3.531 2.211; H -1.978 -2.841 1.035; H 1.047 -2.456 1.022; H 1.059 -3.995 -0.927; H -0.679 -4.233 -0.754; H 0.416 -4.802 0.508; H 0.713 -1.641 -1.296; H -1.009 -1.720 -1.094; C 3.386 0.105 2.062; C 2.501 0.142 0.818; C 2.979 1.235 -0.133; C 1.025 0.330 1.201; H 4.438 -0.038 1.804; H 3.089 -0.703 2.733; H 3.302 1.044 2.615; H 2.605 -0.820 0.304; H 2.388 1.260 -1.048; H 4.024 1.088 -0.411; H 2.897 2.214 0.347; H 0.807 -0.323 2.055; H 0.911 1.352 1.584"}}, "rates": {"method": "Transition-state theory for this one path, with no tunnelling or recrossing. It's capped where the step or its reverse would outrun the collisions of hard spheres 5 Å across. It's the forward rate alone, in the high-pressure limit, so a small molecule at a reactor's pressure can be far slower, and a surface far faster. The rates aren't checked against measurements, and an error of 10 kJ/mol changes one 8-fold at 300 °C. The methods share their entropies, whose error can be tenfold too, and isn't in the spread.", "200 °C": {"log10_of_the_rate_per_s": {"ωB97M-V": -0.1, "PBE0-D3(BJ)": 0.3, "r²SCAN-D4": 0.9, "ωB97M(2)": -0.2, "CCSD(T)": -0.2}, "spread_across_methods_in_powers_of_ten": 1.0, "in_ωB97M-V": {"set_by": "the saddle", "ΔH_kJ_per_mol": 115, "log10_of_the_prefactor_of_exp(−ΔH/RT)_per_s": 12.5}}, "300 °C": {"log10_of_the_rate_per_s": {"ωB97M-V": 2.2, "PBE0-D3(BJ)": 2.5, "r²SCAN-D4": 3.0, "ωB97M(2)": 2.2, "CCSD(T)": 2.2}, "spread_across_methods_in_powers_of_ten": 0.8, "in_ωB97M-V": {"set_by": "the saddle", "ΔH_kJ_per_mol": 114, "log10_of_the_prefactor_of_exp(−ΔH/RT)_per_s": 12.6}}, "400 °C": {"log10_of_the_rate_per_s": {"ωB97M-V": 3.9, "PBE0-D3(BJ)": 4.1, "r²SCAN-D4": 4.5, "ωB97M(2)": 3.8, "CCSD(T)": 3.8}, "spread_across_methods_in_powers_of_ten": 0.7, "in_ωB97M-V": {"set_by": "the saddle", "ΔH_kJ_per_mol": 113, "log10_of_the_prefactor_of_exp(−ΔH/RT)_per_s": 12.7}}}, "species": [{"species": "B(iBu)3", "name": "triisobutylborane", "formula": "C12H27B", "spin": "singlet", "starts_relaxed": {"by the learned potential": 48, "by DFT, until clearly higher": 2}, "in_PBE0-D3(BJ)": {"bonds_to_the_centre": [{"ligand": "iBu", "count": 3, "distances_Å": {"B–C": 1.576}, "bond_order": 1.01, "relaxed_force_constant_N_per_m": 345, "ligand's_intrinsic_charge_e": -0.12}], "angles_degrees": {"C–B–C": [120]}, "centre's_charge_e": {"intrinsic": 0.35, "Bader": 1.98}, "dipole_moment_D": 0.45, "highest_filled_level_eV": -7.8, "orbital_gap_eV": 7.36, "zero_point_energy_kJ_per_mol": 970.2, "entropy_at_298_K_J_per_mol_K": 545, "strongest_harmonic_infrared_bands_[cm⁻¹,km/mol]": [[1303, 109], [1379, 99], [3032, 146], [3106, 201], [3114, 225]], "atoms_Å": "B 0.000 0.000 0.000; C -2.514 3.025 -0.627; C -1.152 2.355 -0.519; C -0.299 2.678 -1.738; C -1.285 0.843 -0.349; H -2.420 4.108 -0.743; H -3.123 2.832 0.259; H -3.061 2.644 -1.494; H -0.650 2.762 0.366; H -0.172 3.755 -1.866; H 0.695 2.229 -1.663; H -0.771 2.288 -2.645; H -1.965 0.634 0.495; H -1.812 0.435 -1.219; C -0.180 -1.544 -2.805; C -0.763 -2.075 -1.502; C -0.801 -3.596 -1.514; C 0.031 -1.545 -0.311; H -0.173 -0.451 -2.826; H -0.747 -1.892 -3.671; H 0.853 -1.884 -2.925; H -1.795 -1.716 -1.420; H -1.252 -3.989 -0.600; H 0.211 -4.004 -1.587; H -1.374 -3.976 -2.364; H -0.362 -1.999 0.615; H 1.058 -1.923 -0.374; C 3.468 0.649 1.848; C 2.553 0.048 0.792; C 3.143 0.238 -0.598; C 1.151 0.649 0.860; H 4.470 0.216 1.804; H 3.074 0.486 2.854; H 3.566 1.729 1.702; H 2.480 -1.028 0.987; H 2.513 -0.213 -1.369; H 4.138 -0.204 -0.677; H 3.235 1.304 -0.829; H 0.773 0.567 1.894; H 1.220 1.730 0.689"}}, {"species": "BH(iBu)2", "name": "diisobutylborane", "formula": "C8H19B", "spin": "singlet", "starts_relaxed": {"by the learned potential": 32, "by DFT, until clearly higher": 3}, "in_PBE0-D3(BJ)": {"bonds_to_the_centre": [{"ligand": "H", "count": 1, "distances_Å": {"B–H": 1.207}, "bond_order": 0.96, "relaxed_force_constant_N_per_m": 348, "ligand's_intrinsic_charge_e": 0.0}, {"ligand": "iBu", "count": 2, "distances_Å": {"B–C": 1.557}, "bond_order": 1.05, "relaxed_force_constant_N_per_m": 373, "ligand's_intrinsic_charge_e": -0.11}], "angles_degrees": {"C–B–C": [123], "C–B–H": [119]}, "centre's_charge_e": {"intrinsic": 0.21, "Bader": 1.96}, "dipole_moment_D": 0.3, "highest_filled_level_eV": -8.09, "orbital_gap_eV": 7.44, "zero_point_energy_kJ_per_mol": 669.9, "entropy_at_298_K_J_per_mol_K": 449, "strongest_harmonic_infrared_bands_[cm⁻¹,km/mol]": [[1386, 168], [2536, 110], [3031, 85], [3104, 124], [3114, 160]], "atoms_Å": "B 0.000 0.000 0.000; H -1.074 0.433 -0.338; C 0.589 -0.340 -3.086; C 1.067 0.844 -2.259; C 2.332 1.443 -2.851; C 1.264 0.427 -0.804; H 1.333 -1.143 -3.072; H 0.423 -0.061 -4.129; H -0.347 -0.746 -2.695; H 0.281 1.608 -2.281; H 2.664 2.315 -2.283; H 2.181 1.754 -3.888; H 3.146 0.712 -2.840; H 2.070 -0.315 -0.723; H 1.635 1.291 -0.222; C -0.976 0.494 2.965; C -1.042 -0.855 2.265; C -0.981 -1.992 3.275; C 0.065 -0.964 1.221; H -1.069 1.316 2.251; H -0.021 0.611 3.486; H -1.773 0.603 3.705; H -2.002 -0.914 1.739; H -1.786 -1.917 4.010; H -0.032 -1.973 3.818; H -1.062 -2.964 2.784; H 0.019 -1.959 0.741; H 1.051 -0.947 1.705"}}, {"species": "Me2C=CH2", "name": "isobutene", "formula": "C4H8", "smiles": "C=C(C)C", "spin": "singlet"}], "run_times": ["search over shapes, conformers and spins, with the learned potential OrbMol-v2, 3 runs (12 to 40 atoms): 18 to 230 s each on 4 vCPUs (AMD EPYC, Intel Xeon).", "PBE0-D3(BJ) relaxations and vibrations, in the DFT code (40 atoms): 255 s on 16 vCPUs (AMD EPYC).", "single points in four functionals, with PBE0's charges and bond orders, in the DFT code, 3 runs (40 atoms): 207 to 578 s each on 16 vCPUs (AMD EPYC, Intel Xeon).", "PBE0-D3(BJ) relaxations and vibrations, in the DFT code (28 atoms): 182 s on 8 vCPUs (AMD EPYC).", "single points in four functionals, with PBE0's charges and bond orders, in the DFT code (28 atoms): 174 s on 8 vCPUs (AMD EPYC).", "PBE0-D3(BJ) relaxations and vibrations, in the DFT code (12 atoms): 16 s on 4 vCPUs (AMD EPYC).", "single points in four functionals, with PBE0's charges and bond orders, in the DFT code (12 atoms): 53 s on 4 vCPUs (AMD EPYC).", "CCSD(T) in a triple-zeta basis, and MP2 in a quadruple-zeta one, in the DFT code, 3 runs (40 atoms): 67 to 77 s each on one H200.", "CCSD(T) in a triple-zeta basis, and MP2 in a quadruple-zeta one, in the DFT code (28 atoms): 977 s on 32 vCPUs (Intel Xeon).", "CCSD(T) in a triple-zeta basis, and MP2 in a quadruple-zeta one, in the DFT code (12 atoms): 16 s on 8 vCPUs (AMD EPYC).", "search for the saddle point, with the learned potential OrbMol-v2 (40 atoms): 1,517 s on 4 vCPUs (AMD EPYC).", "PBE0-D3(BJ) saddle search and vibrations, in the DFT code (40 atoms): 666 s on 16 vCPUs (AMD EPYC).", "ωB97M-V saddle search, relaxations and vibrations, in the DFT code (40 atoms): 886 s on 32 vCPUs (Intel Xeon)."]}